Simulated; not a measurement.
{"formula": "BiRhCl6", "space_group": "C2", "property": "band gap", "method": {"name": "HSE06, without phonons or spin–orbit coupling, but for the values that name the coupling", "program": "dft", "known_error": "In our tests on 13 compounds of Ru, Rh or Os without moments, to which it gave under 2.3 eV, HSE06's gap was always wider than the measured one, by 0.35 eV on average."}, "notes": ["If this gap lies between the filled and the empty d levels of Rh, excitations within that shell can absorb light far below it.", "The change that spin–orbit coupling makes to the gap is from HSE06 made self-consistent with it.", "Coordinates of k are in the reciprocal axes of the conventional cell."], "values": {"band_gap_eV": 2.69, "gap_type": "indirect", "valence_top_at": "zone-boundary point k = (0, 0, 0.5)", "conduction_bottom_at": "zone-boundary point k = (0, 1, 0.5)", "least_direct_gap_eV": 2.89, "least_direct_gap_at": "zone-boundary point k = (0, 1, 0.5)", "band_gap_with_spin_orbit_eV": 2.61, "least_direct_gap_with_spin_orbit_eV": 2.8}, "structure": {"cell": {"a": 6.492, "b": 11.28, "c": 6.155, "beta": 110.61}, "sites": [["Bi", "2a", 0, 0, 0], ["Rh", "2a", 0, 0.332, 0], ["Cl", "4c", 0.2179, 0.3288, 0.7652], ["Cl", "4c", 0.2229, 0.4792, 0.2448], ["Cl", "4c", 0.2283, 0.1882, 0.2482]], "relaxed_in": "r²SCAN+rVV10", "starting_structure": "a calculated one from the Open Quantum Materials Database"}, "ground_state": {"method": "r²SCAN+rVV10", "program": "dft", "energy_above_hull_meV_per_atom": 40, "band_gap_eV": 1.61, "band_gap_with_spin_orbit_eV": 1.57, "magnetic_order": "none"}, "run_times": {"this_property": ["HSE06 single point with band energies, 2 runs (8 atoms): 8 s (3×3×3 k-mesh, bands at 2 k-points) and 14 s (40 k-points, bands at 6 k-points) on 16 vCPUs (Intel Xeon).", "HSE06+SOC single point with band energies (8 atoms, 3×3×3 k-mesh, bands at 2 k-points): 67 s on 16 vCPUs (Intel Xeon).", "Together these used 24 vCPU-minutes."]}}